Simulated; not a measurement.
{"formula": "Cs2MnP2O7", "space_group": "Pnma", "property": "orbital make-up of the electronic states", "method": {"name": "r²SCAN+U (U = 1.7 eV on Mn), with Löwdin's projections of the states", "program": "our DFT code", "known_error": "In our tests on eleven compounds of Cr to Ni, VASP's U, which acts on other orbitals than our DFT code's, gave the d states 1 to 9 points more of the valence edge, in one made the lowest empty state another band's, and moved the d states' centre up by up to 0.4 eV and the anion's p down by up to 0.6 in the five where those were compared, while another choice of orbitals often changes a share by 10 to 60% of itself."}, "notes": ["Our DFT code projects the states on free atoms' orbitals, made orthogonal by Löwdin's method, and our own script averages over energy, so counts and shares are approximate.", "A shell's centre is the mean energy of the middle 80% of its filled states, over all its element's atoms, and its marks are the means around their 10% and 90% points. Its count includes its share of the bonds, so a formally empty shell has one too.", "What a shell has below the lowest energy that is counted, as in the 2s bands of N, O and F, is left out, so its count can be short.", "Energies are from the valence-band top, and states are counted down to −12 eV, or −17 for Cs 5p. A shell may have gaps between its marks, so its centre is a mean and needn't be a level. Weight in a distant band can pull a mark far out, and the centre too.", "The U lowers the filled states of the shell that it acts on and raises the empty ones, so these figures depend on its size.", "The shares of the highest filled and the lowest empty state are means over any states that are degenerate with them. Those within 0.3 eV can differ, since a flatter band nearby can outweigh that state.", "The empty d shell of Cs isn't projected on, so the other atoms' shares take in part of that weight.", "These states are calculated without spin–orbit coupling, which would split Cs 5p.", "The remaining notes are on the crystal's structure and ground state.", "In our tests on oxides of divalent Mn or Ni, the gap in r²SCAN with a U was mostly too narrow, by up to 1.8 eV.", "r²SCAN+U can choose the wrong magnetic order, or give one to a crystal that really has none."], "caution": "Some of these results are doubtful; see the notes after them.", "structure": {"cell": {"a": 16.363, "b": 5.412, "c": 9.879}, "sites": [["Cs", "4c", 0.0801, 0.25, 0.1531], ["Cs", "4c", 0.3867, 0.25, 0.0275], ["Mn", "4c", 0.3134, 0.25, 0.3896], ["P", "4c", 0.0847, 0.25, 0.7727], ["P", "4c", 0.2593, 0.25, 0.7267], ["O", "4c", 0.0141, 0.25, 0.6754], ["O", "4c", 0.1656, 0.25, 0.6719], ["O", "4c", 0.3102, 0.25, 0.5983], ["O", "8d", 0.0922, 0.0157, 0.8571], ["O", "8d", 0.229, 0.5164, 0.3102]], "relaxed_in": "r²SCAN+U (U = 1.7 eV on Mn)", "starting_structure": "a calculated one from the Materials Cloud three-dimensional crystals database, as copied in the data set Massive Atomic Diversity"}, "values": {"filled_shells": {"Cs 5p": {"electrons_per_atom": 6.0, "centre_eV": -7.25, "lower_mark_eV": -7.8, "upper_mark_eV": -6.2}, "Mn 3d": {"electrons_per_atom": 5.2, "centre_eV": -1.92, "lower_mark_eV": -4.7, "upper_mark_eV": -0.3}, "P 3p": {"electrons_per_atom": 1.1, "centre_eV": -5.94, "lower_mark_eV": -9.3, "upper_mark_eV": -2.9}, "O 2p": {"electrons_per_atom": 5.1, "centre_eV": -3.65, "lower_mark_eV": -7.3, "upper_mark_eV": -1.4}}, "shares_within_0.3_eV_of_the_valence_band_top_percent": {"Mn 3d": 56, "O 2p": 37, "P 3p": 1, "the rest": 5}, "shares_within_0.3_eV_of_the_conduction_band_bottom_percent": {"O 2p": 2, "Mn 3d": 1, "the rest": 97}, "shares_of_the_highest_filled_state_percent": {"Mn 3d": 56, "O 2p": 38, "P 3p": 1, "the rest": 5}, "shares_of_the_lowest_empty_state_percent": {"Mn 3d": 1, "the rest": 99}}, "ground_state": {"method": "r²SCAN+U", "program": "our DFT code", "energy_above_hull_meV_per_atom": 0, "magnetic_order": "antiferromagnetic"}, "notes_on_the_results": {"notes": ["The highest energy at which Cs 5p holds most of the states is −6.89 eV, with no empty range between that and the next filled states.", "The rest of the states lies in shells that aren't named, such as most elements' outer s, or in no orbital, as between the atoms. At the conduction-band bottom it is so large that the named shells are a poor description. Most metals' empty p shells aren't projected on, so their neighbours' counts and shares take in part of that weight."]}, "run_times": {"this_property": ["Our DFT code, r²SCAN+U single point with density of states (96 atoms, 3×3×3 k-mesh, 120-point k-mesh for the density of states, spin-polarised): 28 min on 16 vCPUs (AMD EPYC)."]}}